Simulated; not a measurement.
{"formula": "Sr2VO3(PO4)", "space_group": "Cm", "property": "lattice thermal conductivity", "of": {"temperature_K": 600}, "method": {"name": "the phonons' Boltzmann equation by relaxation times, with three-phonon and isotope scattering, and wave-like tunnelling between branches, on forces from r²SCAN", "program": "The DFT code and phono3py 4.13, with our own scripts for the force constants", "known_error": "In our tests near 300 K, some in PBEsol, crystals that were too anharmonic for this method or had imaginary modes came out at 0.3 to 4 times the measured value."}, "notes": ["The crystal is taken as perfectly ordered, and any mixing of its elements on one kind of site, as in a solid solution, would usually lower the conductivity, and greatly if their masses differ widely.", "An element's sites are numbered in the order in which the structure lists them.", "Wavevectors q are in the reciprocal axes of the conventional cell.", "The remaining notes are on the crystal's structure and ground state.", "In our tests on thirteen oxides of pentavalent V, the gap in r²SCAN was from 13% narrower than the measured one to 30% wider, and more often wider."], "caution": "Some of these results are doubtful; see the notes after them.", "values": {"conductivity_W_per_m_K": null}, "structure": {"cell": {"a": 7.415, "b": 9.676, "c": 4.862, "beta": 100.67}, "sites": [["Sr", "4b", 0, 0.1964, 0], ["V", "2a", 0.2993, 0, 0.5773], ["P", "2a", 0.7253, 0, 0.412], ["O", "2a", 0.1497, 0, 0.2742], ["O", "2a", 0.5287, 0, 0.5021], ["O", "2a", 0.8671, 0, 0.6824], ["O", "4b", 0.2346, 0.3686, 0.2395], ["O", "4b", 0.267, 0.1428, 0.7602]], "relaxed_in": "r²SCAN", "starting_structure": "a calculated one from the Open Quantum Materials Database"}, "ground_state": {"method": "r²SCAN", "program": "dft", "energy_above_hull_meV_per_atom": 37, "magnetic_order": "none"}, "notes_on_the_results": {"notes": ["The conductivity isn't settled, since the fitted force constants give imaginary phonons, among them one of 16i cm⁻¹ at q = (1/6, 0, −1/6) (in the Brillouin zone of Cm), with 50% of its kinetic energy on Sr and 33% on O (12% on O2), so the crystal may be unstable at 0 K in this method, though the error from the fit or the k-points can be as large in a soft mode.", "With the imaginary modes simply left out, phono3py gives 1.6 W/(m K) at 600 K, as a mean over directions, with principal values from 1.3 to 2.2. That is by relaxation times and tunnelling, and without four-phonon scattering. It may be far off, and counts as no value. In our test in DFT, five real crystals with modes of up to 110i cm⁻¹ came out at 0.3 to 1.9 times their measured conductivities.", "In its harmonic spectrum, by frozen waves, a mode at Γ or on the zone's boundary is too soft, beside the calculation's noise, to be sure of its frequency or that it's real."]}, "run_times": {"this_property": ["Drawing of randomly displaced supercells: 2 s on 4 vCPUs (AMD EPYC).", "r²SCAN single point, 110 runs: from 8 s (33 atoms, 4 k-points) to 27 s (44 atoms, 2×2×2 k-mesh) on 4 vCPUs (AMD EPYC), summing to 28 min.", "r²SCAN single point, 36 runs: from 6 s (33 atoms, 18 k-points) to 14 s (55 atoms, 2×2×2 k-mesh) on 16 vCPUs, summing to 5.5 min.", "r²SCAN DFPT permittivity and Born charges with their ground state (11 atoms, 48 k-points, further k-points of its own for the field's response): 8 s on 16 vCPUs (AMD EPYC).", "phono3py, harmonic phonons, after a fit of force constants to given forces (11 atoms, 770 q-points): 2.5 min on 16 vCPUs (Intel Xeon).", "phono3py, phonon Boltzmann transport by relaxation times with three-phonon scattering, after a fit of force constants to given forces (11 atoms, 770 q-points): 7.9 min on 16 vCPUs (AMD EPYC).", "Together these used 6.2 vCPU-hours."]}}